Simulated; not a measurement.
{"defect": "a vacancy of O", "place": "4.9 Å into the amorphous La₂O₃ from interface 1, amorphous La₂O₃ under amorphous HfO₂", "stack": "amorphous La₂O₃ on amorphous HfO₂", "series": ["the O vacancy in a stack of amorphous La₂O₃ on amorphous HfO₂, by its depth at interface 1, amorphous La₂O₃ under amorphous HfO₂"], "model": "The clean cell has 210 atoms and is 11.0 × 11.0 Å in the plane. It repeats 13 Å of amorphous La₂O₃ and 12 Å of amorphous HfO₂, with no vacuum. The periodic stack has 13 Å of amorphous La₂O₃ and 12 Å of amorphous HfO₂, with two abrupt interfaces and no hydrogen. Both glasses were melted and quenched together, with walls to keep their cations from mixing, on the learned potential NEP89, and then annealed on the learned potential PET-MAD, while a restraint kept the layers from polarising along the normal. This one was chosen from 8 that r²SCAN relaxed, by their energies, gaps, built-in fields and odd coordinations. r²SCAN aged it by keeping whichever of 280 local disturbances lowered it, and relaxed its atoms and its period at a fixed area. It is one model of many possible local structures.", "method": "Plane-wave PAW DFT in our DFT code, with waves that fade out about a cutoff of 510 eV and end at 561, the one k-point (¼, ¼, ¼) and 0.01 eV of Gaussian smearing. The meta-GGA r²SCAN and the screened hybrid HSE06 each relaxed all the atoms, at a fixed lattice. The learned potential PET-MAD, which knows no charge, relaxed 44 starts near this site and proposed 9 forms. Rough neutral single points, and then the relaxed states' orbitals, suggested which charges could be stable with the Fermi level between about -0.3 and 5.0 eV on HSE06's scale below. No charge past ±4 was tried, nor past ±2 in a cell that differs from the clean one only by an O atom or an added H. r²SCAN relaxed the likeliest forms, and some that were built by rule, with the charge +2, +1, 0, −1 or −2. In each charge that it held, it also relaxed any new form among the lowest two that another learned potential found from those forms and 32 or more distortions. That search had two rounds, whose starts and forms are counted together, repeats included. The second had more and other distortions, and handed up to twice as many forms to r²SCAN. HSE06 relaxed the lowest of them and further starts, with the charge +2, +1, 0, −1 or −2. Each charge's lowest state was then solved again, in every functional, with a free spin and a search for lower electronic states. A charge counts only if it stays at the defect. Its periodic images are removed by this study's own solution of Komsa and Pasquarello's model, with a Gaussian charge and a fitted dipole between layers of calculated permittivity, lined up at the far atoms. As a check, HSE06 relaxed each state again in a cell of twice the area, without that search. A layer's band edges are calculated apart, in the same functional on a k-mesh, and lined up by the potential at its inner atoms. They are the bulk material's, and lack a thin layer's confinement, though a monolayer's are those of the lone sheet. A crystal's have r²SCAN's shift from spin–orbit coupling, which nothing else has, and a glass's lie in the tails of its bands. No energy has vibrations or temperature.", "known_errors": "Against 10 measured levels of dangling bonds at Si and SiC under SiO₂, HSE06 was 0.58 eV off on average (28% of the gap). That failed our check, as it did no better between like cases than predicting no change. On Si its +1/0 levels were on average 0.31 eV too low (28%), and its 0/−1 levels 0.13 eV too high (12%). On SiC those of a C adatom over a second-layer C, which may not be the measured centre, were 2.01 eV too high (62%). Against 46 measured levels of main-group defects in bulk crystals, placed in the middle of such stacks' channels, HSE06 gave a value for 43, and was 0.13 eV off on average (7% of the gap). That missed our marks, but beat predicting no change between like cases. Against 24 measured levels of transition metals placed likewise, HSE06 was 0.18 eV off on average (13% of the gap). That passed our check. Against 9 measured levels in insulators, which are less surely assigned, HSE06 gave a value for 7, and was 0.54 eV off on average (8% of the insulator's calculated gap), mostly too low. That missed our marks, but beat predicting no change between like cases. Against 36 measured valence offsets at insulators, HSE06 was 0.73 eV off on average (36% of their size), mostly too low. That missed our marks, but beat predicting no change between like cases. HSE06's isotropic hyperfine couplings were a median of 22% from 9 measured ones. That missed our marks, but beat predicting no change between like cases. A 4×4 k-mesh moved r²SCAN's formation energies of seven defects by up to 0.03 eV (about 1%) in a stack on Si that is 12 Å wide, and a Si vacancy's by 0.18 eV (about 5%) in one of 11 Å. The search for forms had one round unless the method says two, and it can miss a lower one, above all in a glass. After one round, a harder search put some charge over 0.1 eV lower in r²SCAN in 18 of 70 random defects, by 0.55 eV on average (19% of those formation energies) and up to 1.3. After two, a third round did so in 8 of 50 others, by 0.47 eV on average (23% of those formation energies) and up to 1.0. A state with fewer than two unpaired electrons had our DFT code's light search for lower electronic states, and its standard one lowered none of 180 such states. In 139 defects, VASP's r²SCAN levels on the same structures differed by 0.02 eV on average (0.8% of the first layer's HSE06 gap).", "notes": ["In r²SCAN the search found a lower electronic state for charge 0, whose energy is given without a relaxation of its own.", "In HSE06's charge +2 every held start rebonded, so that the defect left the site at which it was made, or spread into the glass. A level to a charge that stayed includes that rearrangement, which needn't be undone when the carrier returns.", "In charge +2 the atoms ended in different forms in HSE06 and r²SCAN, so part of their difference is one of structure.", "In HSE06's charge +2 and +1 the atoms that have moved or rebonded reach nearly or right across the cell, so that form may need its own periodic images. A cell of twice the area gave no check of it.", "No vacancy was annealed. An ionic glass can close up around an ionised one, so charge +2 may reach lower forms, which would raise its levels. In two bulk cells of amorphous IGZO, anneals gained 0.5 to 0.9 eV, though much of that may have been the glass's own ageing.", "A level within about 1 eV of an edge of amorphous La₂O₃ may be that of a carrier which the glass traps by itself, beside the defect.", "In TASK charge −2 has another spin than in HSE06.", "In the cell of twice the area, the stack rearranged far from the defect in charge −2, so that gives no check."], "conventions": "Edges, levels and orbitals count from each functional's own valence edge of amorphous La₂O₃, where that layer comes nearest to the defect. A formation energy has the Fermi level there, and exchanges atoms with O₂ molecules. Atoms keep their numbers in the clean stack. The near atoms' places count from the defect's centre, with z across the layers. Each is at its periodic image nearest that, so a bond may cross the cell's edge. An IAO charge is an atom's charge in our DFT code's intrinsic atomic orbitals. A distortion includes any shift of whole layers against each other, which so small a cell can exaggerate.", "the_site_in_the_clean_stack_in_HSE06": {"atoms": [{"atom": "O47", "bonds_angstrom": ["La 2.359", "La 2.395", "La 2.556", "La 2.946"], "bond_angles_degrees": [93.9, 95.4, 98.6, 114.1, 117.0, 131.5], "iao_charge": -0.78}], "distances_between_its_neighbours_angstrom": [3.59, 3.94, 4.18, 4.22, 4.33, 4.49]}, "band_edges_eV": {"HSE06": {"amorphous La₂O₃": {"valence": 0.0, "conduction": 4.72}, "amorphous HfO₂": {"valence": -0.71, "conduction": 4.84}}, "HISS": {"amorphous La₂O₃": {"valence": 0.0, "conduction": 5.35}, "amorphous HfO₂": {"valence": -0.87, "conduction": 5.49}}, "TASK": {"amorphous La₂O₃": {"valence": 0.0, "conduction": 4.85}, "amorphous HfO₂": {"valence": -0.69, "conduction": 4.62}}, "r²SCAN": {"amorphous La₂O₃": {"valence": 0.0, "conduction": 3.73}, "amorphous HfO₂": {"valence": -0.61, "conduction": 3.84}}}, "lowest held charges as the Fermi level rises through the gap of amorphous La₂O₃": {"HSE06": ["+2", "+1", "0", "−1", "−2"], "HISS": ["+2", "+1", "0", "−1", "−2"], "TASK": ["+2", "+1", "0", "−1", "−2"], "r²SCAN": ["+2", "+1", "0", "−1"]}, "charge_transition_levels": [{"charges": "+2/+1", "eV": {"HSE06": 3.69, "HISS": 4.17, "TASK": 3.41, "r²SCAN": 2.47}, "against amorphous La₂O₃": {"in the gap": ["HSE06", "HISS", "TASK", "r²SCAN"]}, "in_HSE06": {"both_charges_can_be_the_lowest": true, "note": "The two charges differ in their bonds, so the distortion and any relaxation energy include that rebonding, which may have a barrier.", "from the edges of amorphous La₂O₃, eV": {"over_valence": 3.69, "under_conduction": 1.03}, "from the edges of amorphous HfO₂, eV": {"over_valence": 4.4, "under_conduction": 1.15}, "at the fixed atoms of charge +2": {"vertical_level_eV": 4.59}, "at the fixed atoms of charge +1": {"vertical_level_eV": 2.32}}}, {"charges": "+1/0", "eV": {"HSE06": 3.72, "HISS": 4.28, "TASK": 3.68, "r²SCAN": 3.12}, "against amorphous La₂O₃": {"in the gap": ["HSE06", "HISS", "TASK", "r²SCAN"]}, "in_HSE06": {"both_charges_can_be_the_lowest": true, "note": "The two charges differ in their bonds, so the distortion and any relaxation energy include that rebonding, which may have a barrier.", "from the edges of amorphous La₂O₃, eV": {"over_valence": 3.72, "under_conduction": 1.01}, "from the edges of amorphous HfO₂, eV": {"over_valence": 4.43, "under_conduction": 1.13}, "at the fixed atoms of charge +1": {"vertical_level_eV": 4.5, "relaxation_energy_eV": 0.78}, "at the fixed atoms of charge 0": {"vertical_level_eV": 3.06, "relaxation_energy_eV": 0.66}}}, {"charges": "0/−1", "eV": {"HSE06": 4.38, "HISS": 4.92, "TASK": 3.86, "r²SCAN": 3.61}, "against amorphous La₂O₃": {"in the gap": ["HSE06", "HISS", "TASK", "r²SCAN"]}, "in_HSE06": {"both_charges_can_be_the_lowest": true, "mass_weighted_distortion_angstrom_root_u": 4.1, "note": "The two charges differ in their bonds, so the distortion and any relaxation energy include that rebonding, which may have a barrier.", "from the edges of amorphous La₂O₃, eV": {"over_valence": 4.38, "under_conduction": 0.35}, "from the edges of amorphous HfO₂, eV": {"over_valence": 5.09, "under_conduction": 0.47}, "at the fixed atoms of charge 0": {"vertical_level_eV": 4.9}, "at the fixed atoms of charge −1": {"vertical_level_eV": 3.76, "relaxation_energy_eV": 0.61}, "eV in a cell of twice the area": 4.38}}, {"charges": "−1/−2", "eV": {"HSE06": 4.57, "HISS": 5.11, "TASK": 4.22, "r²SCAN": 3.82}, "against amorphous La₂O₃": {"in the gap": ["HSE06", "HISS", "TASK"], "over the conduction edge": ["r²SCAN"]}, "in_HSE06": {"both_charges_can_be_the_lowest": true, "note": "The two charges differ in their bonds, so the distortion and any relaxation energy include that rebonding, which may have a barrier.", "from the edges of amorphous La₂O₃, eV": {"over_valence": 4.57, "under_conduction": 0.16}, "from the edges of amorphous HfO₂, eV": {"over_valence": 5.28, "under_conduction": 0.28}, "at the fixed atoms of charge −2": {"vertical_level_eV": 3.96, "relaxation_energy_eV": 0.61}}}], "U = E(q+1) + E(q−1) − 2E(q), in eV, by q": {"+1": {"r²SCAN": 0.65}, "0": {"HSE06": 0.66, "HISS": 0.64, "TASK": 0.18, "r²SCAN": 0.48}, "−1": {"HSE06": 0.19, "HISS": 0.19, "TASK": 0.36, "r²SCAN": 0.21}}, "charge_states": [{"charge": "+2", "formation_energy_eV": {"HSE06": -1.73, "HISS": -2.53, "r²SCAN": 0.4}, "in_HSE06": {"net_spin_moment_mu_B": 0, "atoms": [{"atom": "La2", "bonds_angstrom": {"O75": 2.247, "O68": 2.269, "O51": 2.401, "O79": 2.407, "O40": 2.73}, "iao_charge": 1.05, "iao_charge_in_the_clean_stack": 1.05}, {"atom": "La21", "bonds_angstrom": {"O64": 2.336, "O71": 2.348, "O80": 2.397, "O81": 2.469, "O56": 2.521, "O75": 2.643}, "iao_charge": 1.12, "iao_charge_in_the_clean_stack": 1.07}, {"atom": "La4", "bonds_angstrom": {"O37": 2.27, "O166": 2.363, "O69": 2.39, "O74": 2.417, "O40": 2.525, "O43": 3.036}, "iao_charge": 1.04, "iao_charge_in_the_clean_stack": 1.1}, {"atom": "La14", "bonds_angstrom": {"O181": 2.277, "O57": 2.361, "O76": 2.438, "O79": 2.448, "O197": 2.461}, "iao_charge": 1.12, "iao_charge_in_the_clean_stack": 1.14}, {"atom": "La3", "bonds_angstrom": {"O37": 2.311, "O56": 2.35, "O156": 2.403, "O49": 2.624, "O81": 2.627, "O67": 2.666, "O166": 2.821}, "iao_charge": 1.09, "iao_charge_in_the_clean_stack": 1.1}, {"atom": "O38", "bonds_angstrom": {"La29": 2.256, "La18": 2.558, "La13": 2.65, "La23": 2.654}, "bond_angles_degrees": [94.7, 97.9, 98.6, 101.2, 111.1, 143.7], "iao_charge": -0.73, "iao_charge_in_the_clean_stack": -0.69}, {"atom": "La6", "bonds_angstrom": {"O207": 2.297, "O57": 2.411, "O76": 2.427, "O83": 2.453, "O41": 2.494, "O46": 2.998}, "iao_charge": 1.15, "iao_charge_in_the_clean_stack": 1.12}, {"atom": "O44", "bonds_angstrom": {"La36": 2.257, "La18": 2.356, "La23": 2.467}, "bond_angles_degrees": [101.9, 109.2, 116.6], "iao_charge": -0.72, "iao_charge_in_the_clean_stack": -0.76}], "distances_across_the_defect_angstrom": {"La2–La4": 3.79, "La2–La14": 4.34, "La2–La21": 4.49, "La4–La14": 4.79, "La21–La4": 5.02, "La21–La14": 5.03}, "new_bonds_angstrom": {"La3–O81": 2.63, "La4–O43": 3.04, "La8–O66": 2.95, "La15–O51": 2.45, "La15–O71": 2.67, "La21–O56": 2.52, "La21–O75": 2.64, "La23–O204": 3.12, "La27–O41": 2.59, "La32–O147": 2.94, "La35–O80": 2.74}, "broken_bonds_angstrom": {"La3–O38": 3.56, "La6–O44": 3.6, "La10–O38": 3.37, "La13–O41": 4.29, "La13–O44": 3.35, "La15–O75": 4.79, "La18–O37": 4.13, "La18–O56": 3.68, "La23–O51": 4.6, "La29–O56": 3.4}, "largest_move_of_a_host_atom_angstrom": {"within 5 Å": 2.04, "beyond": 0.94}, "localised_orbitals": [{"eV": 4.73, "spin": "both", "filling": 0.0, "share_on_the_near_atoms": 0.55, "largest_shares": {"La21": 0.11, "La14": 0.08, "O75": 0.06, "La2": 0.05}}], "included_correction_for_periodic_images_eV": 0.19, "near_atoms_angstrom": {"O75": [1.11, -1.26, 1.4], "La2": [0.25, -2.36, -0.36], "O37": [-2.0, 1.5, 0.21], "O79": [-0.62, -1.12, -2.22], "La21": [1.46, 1.31, 1.92], "La4": [-2.97, -0.53, 0.45], "La14": [0.0, 1.15, -2.9], "O81": [-0.52, 0.68, 3.25], "O40": [-1.74, -2.47, 1.5], "O68": [2.15, -2.56, -1.59], "La26": [-0.39, -1.64, 3.38], "O181": [0.9, 3.09, -2.1], "O56": [0.06, 3.4, 1.8], "La3": [-2.08, 2.55, 2.27], "O76": [-2.37, 1.7, -2.9], "O64": [3.28, 0.09, 2.72], "O71": [3.12, 2.74, 1.09], "O74": [-3.65, -1.98, -1.36], "O166": [-3.61, 0.2, 2.6], "La13": [-3.57, 2.74, -1.11], "O51": [0.08, -4.65, 0.35], "O197": [1.59, 0.03, -4.41], "O69": [-4.78, 0.82, -0.33], "O80": [1.72, 1.98, 4.2], "La18": [-0.45, 4.92, -1.52], "O57": [-0.06, 2.39, -4.91], "La29": [-1.96, -4.87, 1.65], "O156": [-2.06, 2.18, 4.64], "O43": [5.24, -1.42, 1.25], "O207": [-1.99, 0.18, -5.27], "O38": [-2.64, 5.05, -0.21], "O49": [-4.54, 3.41, 1.94], "La23": [-3.95, -4.33, -1.84], "La6": [-2.45, 2.43, -5.22], "O44": [-2.29, 5.22, -2.95], "O67": [-2.42, 4.81, 3.65], "La36": [-1.91, -4.65, -4.87], "O41": [-4.92, 2.1, -5.13], "O83": [-1.99, 2.67, -7.62], "O46": [-3.6, 5.11, -5.93]}}, "higher_forms_without_the_electronic_search": {"r²SCAN": [{"eV_higher": 0.33, "net_spin_moment_mu_B": 0, "new_bonds_angstrom": {"La27–O41": 2.68}, "broken_bonds_angstrom": {"La13–O41": 3.92, "La18–O37": 3.48}}]}}, {"charge": "+1", "formation_energy_eV": {"HSE06": 1.96, "HISS": 1.64, "r²SCAN": 2.87}, "in_HSE06": {"net_spin_moment_mu_B": 1, "atoms": [{"atom": "La2", "bonds_angstrom": {"O68": 2.227, "O75": 2.314, "O51": 2.32, "O79": 2.473, "O40": 2.919}, "iao_charge": 0.91, "iao_charge_in_the_clean_stack": 1.05}, {"atom": "La21", "bonds_angstrom": {"O71": 2.333, "O80": 2.357, "O64": 2.372, "O56": 2.475, "O81": 2.505}, "iao_charge": 0.98, "iao_charge_in_the_clean_stack": 1.07}, {"atom": "La4", "bonds_angstrom": {"O37": 2.331, "O69": 2.353, "O166": 2.371, "O74": 2.457, "O40": 2.549}, "iao_charge": 1.01, "iao_charge_in_the_clean_stack": 1.1}, {"atom": "La14", "bonds_angstrom": {"O181": 2.291, "O57": 2.404, "O76": 2.413, "O79": 2.426, "O197": 2.462}, "iao_charge": 1.07, "iao_charge_in_the_clean_stack": 1.14}, {"atom": "La3", "bonds_angstrom": {"O37": 2.276, "O156": 2.407, "O56": 2.489, "O49": 2.52, "O67": 2.641, "O166": 2.72, "O81": 2.815}, "iao_charge": 1.09, "iao_charge_in_the_clean_stack": 1.1}, {"atom": "O38", "bonds_angstrom": {"La29": 2.276, "La23": 2.475, "La13": 2.602, "La18": 2.62}, "bond_angles_degrees": [85.4, 99.9, 100.0, 101.1, 109.6, 147.2], "iao_charge": -0.71, "iao_charge_in_the_clean_stack": -0.69}, {"atom": "La10", "bonds_angstrom": {"O193": 2.328, "O204": 2.377, "O86": 2.481, "O77": 2.504, "O49": 2.581, "O39": 2.596, "O71": 2.993}, "iao_charge": 1.07, "iao_charge_in_the_clean_stack": 1.05}, {"atom": "La13", "bonds_angstrom": {"O204": 2.311, "O37": 2.353, "O69": 2.416, "O76": 2.44, "O38": 2.602, "O44": 2.836}, "iao_charge": 1.09, "iao_charge_in_the_clean_stack": 1.11}], "distances_across_the_defect_angstrom": {"La2–La4": 3.73, "La2–La14": 4.27, "La4–La14": 4.49, "La2–La21": 4.88, "La21–La4": 4.98, "La21–La14": 5.01}, "new_bonds_angstrom": {"La3–O81": 2.82, "La10–O71": 2.99, "La15–O51": 2.5, "La21–O56": 2.47, "La23–O204": 3.13, "La27–O41": 2.63, "La35–O80": 2.76}, "broken_bonds_angstrom": {"La3–O38": 3.54, "La10–O38": 3.23, "La13–O41": 4.06, "La18–O37": 3.6, "La18–O56": 3.63, "La23–O51": 4.15, "La29–O56": 3.34}, "largest_move_of_a_host_atom_angstrom": {"within 5 Å": 1.48, "beyond": 0.89}, "hirshfeld_spins": {"La2": 0.25, "La21": 0.23, "La4": 0.1, "La14": 0.1}, "hyperfine_couplings_MHz": [{"atom": "La2", "isotope": "La-139", "isotropic": 371.0, "principal_values": [345.0, 348.4, 419.6]}, {"atom": "La21", "isotope": "La-139", "isotropic": 291.8, "principal_values": [269.3, 271.0, 335.2]}, {"atom": "La4", "isotope": "La-139", "isotropic": 94.4, "principal_values": [86.2, 87.2, 109.9]}, {"atom": "La14", "isotope": "La-139", "isotropic": 87.7, "principal_values": [79.8, 80.6, 102.7]}], "localised_orbitals": [{"eV": 2.73, "spin": "up", "filling": 1.0, "share_on_the_near_atoms": 0.88, "largest_shares": {"La2": 0.23, "La21": 0.21, "La14": 0.07, "La4": 0.06}}, {"eV": 4.18, "spin": "down", "filling": 0.0, "share_on_the_near_atoms": 0.73, "largest_shares": {"La2": 0.17, "La21": 0.16, "La14": 0.07, "La4": 0.05}}, {"eV": 4.68, "spin": "up", "filling": 0.0, "share_on_the_near_atoms": 0.48, "largest_shares": {"La2": 0.12, "La23": 0.06, "La21": 0.06, "La4": 0.05}}], "included_correction_for_periodic_images_eV": 0.06, "near_atoms_angstrom": {"La2": [0.21, -2.45, -0.4], "O79": [-0.7, -1.21, -2.34], "O37": [-2.03, 1.84, 0.12], "La4": [-2.78, -0.36, 0.36], "La21": [1.51, 1.65, 1.91], "La14": [0.03, 1.05, -2.84], "O81": [-0.41, 0.69, 3.21], "O40": [-1.93, -2.43, 1.58], "O75": [1.15, -2.91, 1.66], "O68": [2.02, -2.68, -1.69], "La26": [-0.28, -1.69, 3.36], "O181": [0.9, 3.06, -2.16], "O76": [-2.33, 1.54, -2.91], "O64": [3.08, 0.04, 2.65], "La3": [-2.15, 2.68, 2.23], "O56": [0.09, 3.68, 1.82], "O166": [-3.48, 0.32, 2.53], "O74": [-3.67, -1.94, -1.3], "O71": [3.45, 2.57, 1.01], "O197": [1.59, -0.04, -4.4], "O51": [-0.3, -4.67, 0.0], "O69": [-4.68, 0.82, -0.38], "La13": [-3.64, 2.81, -1.29], "La18": [-0.67, 4.71, -1.57], "O80": [1.75, 2.08, 4.21], "O57": [-0.06, 2.3, -4.89], "O156": [-2.02, 2.23, 4.6], "La29": [-2.11, -4.82, 1.57], "O77": [2.72, 5.16, -0.35], "O38": [-2.91, 5.08, -0.25], "O49": [-4.54, 3.44, 2.0], "La23": [-4.03, -4.32, -1.76], "O44": [-2.56, 4.76, -3.04], "O86": [5.01, -3.89, -0.79], "O39": [-4.33, -4.39, 2.01], "O193": [3.68, -4.88, 2.32], "O67": [-2.44, 4.89, 3.64], "O204": [5.39, 4.01, -1.38], "La10": [5.0, 5.11, 0.69]}}, "higher_forms_without_the_electronic_search": {"r²SCAN": [{"eV_higher": 0.07, "net_spin_moment_mu_B": 1, "new_bonds_angstrom": {"La27–O41": 2.7}, "broken_bonds_angstrom": {"La13–O41": 3.86, "La18–O37": 3.42}}]}}, {"charge": "0", "formation_energy_eV": {"HSE06": 5.68, "HISS": 5.92, "r²SCAN": 6.0}, "in_HSE06": {"net_spin_moment_mu_B": 0, "atoms": [{"atom": "La2", "bonds_angstrom": {"O68": 2.227, "O51": 2.32, "O75": 2.408, "O79": 2.468, "O40": 3.138}, "iao_charge": 0.82, "iao_charge_in_the_clean_stack": 1.05}, {"atom": "La21", "bonds_angstrom": {"O64": 2.215, "O71": 2.264, "O80": 2.36, "O81": 2.543}, "bond_angles_degrees": [68.1, 83.6, 83.9, 95.4, 98.9, 162.7], "iao_charge": 0.84, "iao_charge_in_the_clean_stack": 1.07}, {"atom": "La4", "bonds_angstrom": {"O37": 2.358, "O166": 2.36, "O74": 2.409, "O69": 2.409, "O40": 2.49}, "iao_charge": 0.98, "iao_charge_in_the_clean_stack": 1.1}, {"atom": "La14", "bonds_angstrom": {"O181": 2.304, "O79": 2.384, "O57": 2.413, "O76": 2.42, "O197": 2.48}, "iao_charge": 1.03, "iao_charge_in_the_clean_stack": 1.14}, {"atom": "La13", "bonds_angstrom": {"O204": 2.291, "O37": 2.351, "O69": 2.49, "O76": 2.496, "O38": 2.525, "O44": 2.661}, "iao_charge": 1.08, "iao_charge_in_the_clean_stack": 1.11}, {"atom": "O41", "bonds_angstrom": {"La25": 2.37, "La31": 2.505, "La6": 2.513, "La27": 2.655}, "bond_angles_degrees": [87.1, 98.3, 100.6, 106.2, 112.3, 148.2], "iao_charge": -0.77, "iao_charge_in_the_clean_stack": -0.76}, {"atom": "La18", "bonds_angstrom": {"O51": 2.352, "O44": 2.383, "O181": 2.388, "O66": 2.421, "O56": 2.623, "O38": 2.966}, "iao_charge": 1.12, "iao_charge_in_the_clean_stack": 1.14}, {"atom": "O37", "bonds_angstrom": {"La3": 2.251, "La13": 2.351, "La4": 2.358}, "bond_angles_degrees": [103.6, 105.0, 108.7], "iao_charge": -0.69, "iao_charge_in_the_clean_stack": -0.7}], "distances_across_the_defect_angstrom": {"La2–La4": 3.78, "La2–La14": 4.2, "La4–La14": 4.48, "La2–La21": 4.61, "La21–La4": 4.66, "La21–La14": 4.85}, "new_bonds_angstrom": {"La27–O41": 2.65}, "broken_bonds_angstrom": {"La13–O41": 3.91, "La18–O37": 3.42}, "largest_move_of_a_host_atom_angstrom": {"within 5 Å": 0.43, "beyond": 0.85}, "hirshfeld_spins": {"La14": -0.09, "La17": 0.08, "La26": 0.07, "La4": -0.06}, "localised_orbitals": [{"eV": 3.27, "spin": "up", "filling": 1.0, "share_on_the_near_atoms": 0.8, "largest_shares": {"La21": 0.22, "La2": 0.2, "La26": 0.09, "La17": 0.07}}, {"eV": 3.28, "spin": "down", "filling": 1.0, "share_on_the_near_atoms": 0.85, "largest_shares": {"La21": 0.22, "La2": 0.21, "La14": 0.1, "La4": 0.09}}, {"eV": 4.86, "spin": "down", "filling": 0.0, "share_on_the_near_atoms": 0.64, "largest_shares": {"La21": 0.17, "La14": 0.08, "La26": 0.08, "La17": 0.08}}, {"eV": 4.88, "spin": "up", "filling": 0.0, "share_on_the_near_atoms": 0.65, "largest_shares": {"La21": 0.15, "La14": 0.1, "La2": 0.08, "La17": 0.06}}, {"eV": 4.96, "spin": "down", "filling": 0.0, "share_on_the_near_atoms": 0.55, "largest_shares": {"La21": 0.11, "La2": 0.1, "La4": 0.08, "La17": 0.07}}], "included_correction_for_periodic_images_eV": 0.0, "near_atoms_angstrom": {"La2": [0.2, -2.45, -0.51], "La21": [1.45, 1.32, 1.82], "La4": [-2.72, -0.23, 0.42], "O79": [-0.62, -1.21, -2.48], "O37": [-2.08, 2.02, 0.11], "La14": [0.08, 1.04, -2.83], "O81": [-0.54, 0.59, 3.23], "O40": [-2.04, -2.28, 1.68], "La26": [-0.41, -1.74, 3.33], "O68": [2.03, -2.75, -1.75], "O181": [0.89, 3.1, -2.19], "O75": [0.93, -3.47, 1.55], "O76": [-2.29, 1.48, -2.92], "O64": [3.01, 0.05, 2.73], "O71": [3.22, 2.48, 1.01], "O74": [-3.66, -1.72, -1.22], "La3": [-2.38, 2.99, 2.12], "O51": [-1.39, -4.12, -0.8], "O166": [-3.63, 0.32, 2.52], "O56": [-0.51, 4.5, 1.16], "O197": [1.65, -0.05, -4.41], "O80": [1.43, 2.38, 3.93], "O69": [-4.74, 0.89, -0.24], "La13": [-3.71, 2.84, -1.38], "La18": [-0.69, 4.73, -1.45], "O57": [-0.05, 2.24, -4.92], "O38": [-3.34, 5.01, -0.13], "La31": [4.15, 0.64, -4.35], "O44": [-2.54, 4.65, -2.95], "O66": [0.17, -5.14, -3.41], "La6": [-2.43, 2.4, -5.14], "O204": [5.28, 3.93, -1.4], "O41": [-4.92, 2.08, -5.02], "La25": [5.37, 4.32, -4.72], "La27": [-5.32, 1.23, -7.51]}}, "change of HSE06's formation energy in a cell of twice the area, eV": -0.01, "higher_forms_without_the_electronic_search": {"HSE06": [{"eV_higher": 0.18, "net_spin_moment_mu_B": 0, "new_bonds_angstrom": {"La3–O81": 2.79, "La10–O71": 3.0, "La15–O51": 2.51, "La21–O56": 2.5, "La27–O41": 2.61, "La35–O80": 2.72}, "broken_bonds_angstrom": {"La3–O38": 3.65, "La10–O38": 3.21, "La13–O41": 4.02, "La18–O37": 3.48, "La18–O56": 3.65, "La23–O51": 4.15, "La29–O56": 3.37}}, {"eV_higher": 0.32, "net_spin_moment_mu_B": 2, "new_bonds_angstrom": {"La27–O41": 2.66, "La29–O75": 3.04}, "broken_bonds_angstrom": {"La13–O41": 3.9, "La18–O37": 3.48}}], "r²SCAN": [{"eV_higher": 0.05, "net_spin_moment_mu_B": 0, "new_bonds_angstrom": {"La27–O41": 2.68}, "broken_bonds_angstrom": {"La13–O41": 3.86, "La18–O37": 3.38}}, {"eV_higher": 0.15, "net_spin_moment_mu_B": 0, "new_bonds_angstrom": {"La3–O81": 2.78, "La10–O71": 2.92, "La15–O51": 2.51, "La21–O56": 2.51, "La27–O41": 2.61, "La35–O80": 2.72}, "broken_bonds_angstrom": {"La3–O38": 3.63, "La10–O38": 3.22, "La13–O41": 4.01, "La18–O37": 3.42, "La18–O56": 3.63, "La23–O51": 4.18, "La29–O56": 3.32}}]}}, {"charge": "−1", "formation_energy_eV": {"HSE06": 10.06, "HISS": 10.84, "r²SCAN": 9.6}, "in_HSE06": {"net_spin_moment_mu_B": 1, "atoms": [{"atom": "La2", "bonds_angstrom": {"O68": 2.235, "O51": 2.352, "O75": 2.444, "O79": 2.504, "O40": 3.131, "La21": 4.394}, "iao_charge": 0.79, "iao_charge_in_the_clean_stack": 1.05}, {"atom": "La21", "bonds_angstrom": {"O64": 2.243, "O71": 2.308, "O80": 2.43, "O81": 2.555, "La2": 4.394}, "iao_charge": 0.77, "iao_charge_in_the_clean_stack": 1.07}, {"atom": "La4", "bonds_angstrom": {"O166": 2.36, "O37": 2.363, "O69": 2.403, "O74": 2.418, "O40": 2.471}, "iao_charge": 0.96, "iao_charge_in_the_clean_stack": 1.1}, {"atom": "La14", "bonds_angstrom": {"O181": 2.329, "O79": 2.381, "O76": 2.43, "O57": 2.482, "O197": 2.505}, "iao_charge": 0.96, "iao_charge_in_the_clean_stack": 1.14}, {"atom": "La13", "bonds_angstrom": {"O204": 2.293, "O37": 2.319, "O69": 2.496, "O76": 2.513, "O38": 2.527, "O44": 2.682}, "iao_charge": 1.07, "iao_charge_in_the_clean_stack": 1.11}, {"atom": "O41", "bonds_angstrom": {"La25": 2.374, "La31": 2.508, "La6": 2.528, "La27": 2.616}, "bond_angles_degrees": [87.7, 98.8, 100.3, 105.8, 113.1, 148.1], "iao_charge": -0.77, "iao_charge_in_the_clean_stack": -0.76}, {"atom": "La18", "bonds_angstrom": {"O51": 2.355, "O181": 2.368, "O44": 2.386, "O66": 2.446, "O56": 2.606, "O38": 2.962}, "iao_charge": 1.12, "iao_charge_in_the_clean_stack": 1.14}, {"atom": "O37", "bonds_angstrom": {"La3": 2.236, "La13": 2.319, "La4": 2.363}, "bond_angles_degrees": [104.5, 105.8, 110.8], "iao_charge": -0.68, "iao_charge_in_the_clean_stack": -0.7}], "distances_across_the_defect_angstrom": {"La2–La4": 3.75, "La2–La14": 4.15, "La2–La21": 4.39, "La4–La14": 4.42, "La21–La4": 4.61, "La21–La14": 4.75}, "new_bonds_angstrom": {"La27–O41": 2.62, "La29–O75": 2.93}, "broken_bonds_angstrom": {"La13–O41": 3.92, "La18–O37": 3.44}, "largest_move_of_a_host_atom_angstrom": {"within 5 Å": 0.52, "beyond": 0.87}, "hirshfeld_spins": {"La21": 0.27, "La17": 0.21, "La14": 0.2, "La11": 0.11}, "hyperfine_couplings_MHz": [{"atom": "La14", "isotope": "La-139", "isotropic": 333.7, "principal_values": [313.9, 317.8, 369.3]}, {"atom": "La2", "isotope": "La-139", "isotropic": -210.9, "principal_values": [-244.5, -202.6, -185.5]}, {"atom": "La21", "isotope": "La-139", "isotropic": 155.8, "principal_values": [114.4, 153.1, 200.1]}, {"atom": "La17", "isotope": "La-139", "isotropic": 156.1, "principal_values": [137.0, 147.1, 184.2]}], "localised_orbitals": [{"eV": 3.25, "spin": "up", "filling": 1.0, "share_on_the_near_atoms": 0.72, "largest_shares": {"La21": 0.22, "La2": 0.17, "La17": 0.12, "La26": 0.07}}, {"eV": 3.58, "spin": "down", "filling": 1.0, "share_on_the_near_atoms": 0.88, "largest_shares": {"La2": 0.25, "La21": 0.2, "La4": 0.12, "La26": 0.08}}, {"eV": 3.96, "spin": "up", "filling": 1.0, "share_on_the_near_atoms": 0.73, "largest_shares": {"La21": 0.22, "La14": 0.15, "La17": 0.09, "La2": 0.08}}, {"eV": 5.04, "spin": "down", "filling": 0.0, "share_on_the_near_atoms": 0.56, "largest_shares": {"La17": 0.12, "La21": 0.12, "La2": 0.11, "La4": 0.07}}], "included_correction_for_periodic_images_eV": 0.03, "near_atoms_angstrom": {"La2": [0.2, -2.39, -0.46], "La21": [1.45, 1.19, 1.77], "La4": [-2.73, -0.22, 0.41], "O79": [-0.66, -1.2, -2.49], "La14": [0.06, 1.05, -2.78], "O37": [-2.16, 2.05, 0.09], "O81": [-0.54, 0.54, 3.24], "O40": [-2.1, -2.25, 1.66], "La26": [-0.4, -1.8, 3.29], "O68": [2.01, -2.75, -1.71], "O75": [0.69, -3.59, 1.61], "O181": [0.85, 3.18, -2.29], "O76": [-2.33, 1.47, -2.92], "O64": [3.1, 0.06, 2.79], "O71": [3.23, 2.45, 1.02], "O74": [-3.69, -1.71, -1.23], "La3": [-2.37, 3.02, 2.09], "O51": [-1.4, -4.08, -0.82], "O166": [-3.64, 0.32, 2.52], "O56": [-0.56, 4.5, 1.13], "O197": [1.63, -0.06, -4.38], "O80": [1.38, 2.43, 3.85], "O69": [-4.77, 0.89, -0.23], "La13": [-3.76, 2.86, -1.39], "La18": [-0.71, 4.76, -1.46], "O57": [-0.07, 2.25, -4.94], "La31": [4.13, 0.63, -4.35], "O38": [-3.36, 5.03, -0.17], "O44": [-2.55, 4.64, -2.98], "O66": [0.16, -5.08, -3.43], "La6": [-2.43, 2.42, -5.13], "O204": [5.22, 3.93, -1.37], "O41": [-4.94, 2.08, -5.04], "La25": [5.34, 4.32, -4.71], "La27": [-5.32, 1.23, -7.49]}}, "change of HSE06's formation energy in a cell of twice the area, eV": -0.01}, {"charge": "−2", "formation_energy_eV": {"HSE06": 14.62, "HISS": 15.95, "r²SCAN": 13.42}, "in_HSE06": {"net_spin_moment_mu_B": 0, "atoms": [{"atom": "La2", "bonds_angstrom": {"O68": 2.285, "O51": 2.396, "O75": 2.453, "O79": 2.558, "La21": 4.267}, "iao_charge": 0.77, "iao_charge_in_the_clean_stack": 1.05}, {"atom": "La21", "bonds_angstrom": {"O64": 2.259, "O71": 2.338, "O80": 2.505, "O81": 2.551, "La2": 4.267}, "iao_charge": 0.71, "iao_charge_in_the_clean_stack": 1.07}, {"atom": "La4", "bonds_angstrom": {"O166": 2.37, "O37": 2.411, "O69": 2.416, "O74": 2.424, "O40": 2.464}, "iao_charge": 0.94, "iao_charge_in_the_clean_stack": 1.1}, {"atom": "La14", "bonds_angstrom": {"O181": 2.336, "O79": 2.367, "O76": 2.432, "O57": 2.504, "O197": 2.53}, "iao_charge": 0.93, "iao_charge_in_the_clean_stack": 1.14}, {"atom": "La8", "bonds_angstrom": {"O68": 2.321, "O86": 2.336, "O77": 2.339, "O138": 2.496, "O73": 2.496, "O204": 3.061}, "iao_charge": 1.07, "iao_charge_in_the_clean_stack": 1.1}, {"atom": "O70", "bonds_angstrom": {"La7": 2.31, "La33": 2.458, "La24": 2.561}, "bond_angles_degrees": [90.5, 131.8, 133.0], "iao_charge": -0.78, "iao_charge_in_the_clean_stack": -0.74}, {"atom": "La13", "bonds_angstrom": {"O37": 2.302, "O204": 2.313, "O69": 2.464, "O76": 2.507, "O38": 2.562, "O44": 2.691}, "iao_charge": 1.07, "iao_charge_in_the_clean_stack": 1.11}, {"atom": "O41", "bonds_angstrom": {"La25": 2.372, "La31": 2.5, "La6": 2.526, "La27": 2.595}, "bond_angles_degrees": [88.2, 97.9, 100.3, 105.6, 114.0, 148.2], "iao_charge": -0.77, "iao_charge_in_the_clean_stack": -0.76}], "distances_across_the_defect_angstrom": {"La2–La4": 3.79, "La2–La14": 4.1, "La2–La21": 4.27, "La4–La14": 4.35, "La21–La4": 4.63, "La21–La14": 4.71}, "new_bonds_angstrom": {"La24–O70": 2.56, "La27–O41": 2.6, "La29–O75": 2.85}, "broken_bonds_angstrom": {"La8–O70": 3.26, "La13–O41": 3.91}, "largest_move_of_a_host_atom_angstrom": {"within 5 Å": 0.55, "beyond": 0.89}, "hirshfeld_spins": {"La4": -0.18, "La2": -0.16, "La14": 0.15, "La26": 0.14}, "localised_orbitals": [{"eV": 3.57, "spin": "down", "filling": 1.0, "share_on_the_near_atoms": 0.75, "largest_shares": {"La2": 0.22, "La21": 0.19, "La4": 0.09, "La17": 0.09}}, {"eV": 3.58, "spin": "up", "filling": 1.0, "share_on_the_near_atoms": 0.75, "largest_shares": {"La21": 0.23, "La2": 0.16, "La26": 0.12, "La17": 0.1}}, {"eV": 4.02, "spin": "up", "filling": 1.0, "share_on_the_near_atoms": 0.73, "largest_shares": {"La21": 0.23, "La14": 0.17, "La2": 0.08, "La26": 0.07}}, {"eV": 4.13, "spin": "down", "filling": 1.0, "share_on_the_near_atoms": 0.65, "largest_shares": {"La2": 0.17, "La17": 0.14, "La21": 0.13, "La4": 0.11}}], "included_correction_for_periodic_images_eV": 0.13, "near_atoms_angstrom": {"La2": [0.24, -2.35, -0.47], "La21": [1.46, 1.1, 1.73], "La4": [-2.77, -0.23, 0.39], "O79": [-0.73, -1.2, -2.54], "La14": [-0.03, 1.05, -2.73], "O37": [-2.2, 2.09, 0.04], "O81": [-0.5, 0.52, 3.26], "O40": [-2.15, -2.23, 1.68], "La26": [-0.38, -1.83, 3.27], "O68": [1.97, -2.84, -1.89], "O75": [0.6, -3.59, 1.62], "O181": [0.8, 3.19, -2.27], "O76": [-2.41, 1.47, -2.93], "O71": [3.23, 2.45, 1.03], "O64": [3.14, 0.05, 2.81], "O74": [-3.74, -1.72, -1.25], "La3": [-2.37, 3.0, 2.08], "O51": [-1.4, -4.05, -0.82], "O166": [-3.57, 0.45, 2.52], "La7": [1.03, -2.27, -3.91], "O197": [1.6, -0.01, -4.35], "O80": [1.44, 2.4, 3.87], "O69": [-4.81, 0.92, -0.22], "La13": [-3.83, 2.86, -1.4], "O57": [-0.13, 2.25, -4.93], "O77": [2.59, 5.21, -0.3], "La31": [4.1, 0.62, -4.37], "O38": [-3.4, 5.07, -0.18], "O44": [-2.62, 4.67, -2.98], "La8": [3.39, -4.65, -2.18], "La6": [-2.48, 2.43, -5.14], "O73": [3.28, 4.25, -3.53], "O86": [5.08, -3.88, -0.76], "O70": [2.8, -3.23, -5.05], "O204": [5.15, 3.98, -1.37], "O41": [-4.98, 2.07, -5.05], "La33": [5.22, -2.83, -4.97], "O138": [5.5, -4.63, -3.52], "La24": [1.21, -3.95, -6.93], "La25": [5.29, 4.3, -4.7], "La27": [-5.31, 1.23, -7.48]}}}], "to_add_to_HSE06's_formation_energies_eV": {"with O from amorphous La₂O₃ that is in equilibrium with the element La": -5.65}, "agreement_of_the_functionals": {"formation_energies_of_one_sign": "4 of 5"}, "run_times": ["r²SCAN relaxation in our DFT code (210 atoms): 86 s on 16 vCPUs (AMD EPYC).", "search of the defect's forms with the learned potential PET-MAD, 2 runs (209 atoms): 282 to 496 s each on 16 vCPUs (AMD EPYC).", "r²SCAN single point with a search for lower states in our DFT code (210 atoms): 409 s on 16 vCPUs (AMD EPYC).", "r²SCAN rough single points on the proposed forms in our DFT code, 3 runs (209 atoms): 69 to 564 s each on 16 vCPUs (AMD EPYC, Intel Xeon 6975P-C, Intel Xeon Platinum 8488C).", "r²SCAN relaxation in our DFT code, 21 runs (209 to 210 atoms): 9 to 36 s each on one H100.", "relaxations with a learned potential, and not DFT, 10 runs (209 atoms): 5 to 15 s each on one shared H100.", "r²SCAN single point with a search for lower states in our DFT code, 8 runs (209 atoms): 16 to 71 s each on one H100.", "HSE06 relaxation in our DFT code, 2 runs (210 to 420 atoms): 26 to 34 s each on one H200.", "HSE06 single point with a search for lower states in our DFT code (210 atoms): 53 s on one H200.", "HSE06 relaxation in our DFT code, 13 runs (209 to 419 atoms): 24 to 499 s each on one H100.", "HSE06 single point with a search for lower states in our DFT code, 12 runs (209 atoms): 55 to 466 s each on one H100.", "HISS single point with a search for lower states in our DFT code, 5 runs (209 atoms): 73 to 266 s each on one H100.", "HISS single point with a search for lower states in our DFT code (210 atoms): 81 s on one H200.", "TASK single point with a search for lower states in our DFT code, 5 runs (209 atoms): 19 to 71 s each on one H100.", "TASK single point with a search for lower states in our DFT code (210 atoms): 364 s on 16 vCPUs (AMD EPYC)."]}